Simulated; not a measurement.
{"formula": "GeCl2", "space_group": "C2/c", "property": "band gap under pressure", "method": {"name": "r²SCAN+rVV10, from cells of slightly less and more volume with the shape and atoms relaxed, at 0 K", "program": "dft", "known_error": "In our tests of r²SCAN on nine mostly stiff crystals without moments, the gap's dE/d ln V was on average 1.0 eV from the measured one and its dE/dP 7 meV per GPa, though a soft crystal's error per GPa can be many times that."}, "notes": ["Its molecules, chains or layers are only weakly bound to one another, so the modulus, and any slope per GPa, is rough.", "The remaining notes are on the crystal's structure and ground state.", "The gap of a halide in r²SCAN+rVV10 is typically 25 to 35% too narrow, by our tests."], "caution": "Some of these results are doubtful; see the notes after them.", "values": {"gap_slope_with_pressure_meV_per_GPa": -207, "gap_slope_with_log_volume_eV": 1.9, "least_direct_gap_slope_with_log_volume_eV": 1.9, "hydrostatic_bulk_modulus_GPa": 9.2}, "structure": {"cell": {"a": 8.609, "b": 7.714, "c": 6.506, "beta": 133.04}, "sites": [["Ge", "4e", 0, 0.1182, 0.25], ["Cl", "8f", 0.2294, 0.0793, 0.8029]], "relaxed_in": "r²SCAN+rVV10", "starting_structure": "a calculated one from the Open Quantum Materials Database"}, "ground_state": {"method": "r²SCAN+rVV10", "program": "dft", "energy_above_hull_meV_per_atom": 46, "band_gap_eV": 2.42, "magnetic_order": "none"}, "notes_on_the_results": {"notes": ["With 2% less and more volume (steps of 0.02 in ln V), and the shape and atoms relaxed, the pressure changes by +0.20 and −0.17 GPa, which is a bulk modulus of 9.2 GPa. Each 1% of volume changes a by −0.08%, b by 0.35% and c by 0.06%, and the angles too.", "The r²SCAN+rVV10 gap changes by −38 meV when squeezed and by +39 meV when stretched, so dE/d ln V is 1.90 eV and dE/dP is −207.1 meV per GPa.", "The gap stays direct, so the least direct gap has nearly the same slope.", "In this method a strain lowers the structure's energy, so it is mechanically unstable, and these results are for it with its symmetry kept.", "The remaining notes are on the crystal's structure and ground state.", "The crystal's relaxation moved far from the starting structure.", "Another structure of this formula, one from our own calculations in space group Pnma, lies 18 meV per atom below the crystal."]}, "run_times": {"this_property": ["r²SCAN+rVV10 relaxation in a fixed cell, 9 runs (6 atoms, 252 k-points): from 4 s (1 step) to 18 s (5 steps) on 16 vCPUs (Intel Xeon), summing to 86 s.", "r²SCAN+rVV10 single point with band energies, 3 runs (6 atoms, 60 k-points, bands at 73 k-points): 8 s each on 4 vCPUs (Intel Xeon), summing to 24 s.", "Together these used 25 vCPU-minutes."]}}